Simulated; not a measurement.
{"what": "The least recoil energy that knocks HfF off a surface, as in sputtering and in the ion step of plasma atomic layer etching", "surface": "hydroxylated monoclinic HfO₂(-111), with 2.3 terminal OH and 2.3 bridging OH per nm², then modified (added HF: 1 in the cell, or 0.8 per nm²)", "kick": "It's given to the group HfF, led by its Hf, along the outward normal. All its atoms get the same velocity, whereas a real collision usually hits one. Of a recoil of the Hf alone, only 90% would be the motion of the group as a whole, so its threshold could be quite different.", "series": "Other records change the material, its ending, the modifier, its coverage, the kicked atoms or the angle.", "method": "Born–Oppenheimer molecular dynamics in plane-wave PAW DFT, with r²SCAN in VASP, a cutoff of 400 eV and no dipole correction. It has Γ alone, Gaussian smearing of 0.08 eV, whose free energy it follows, and the PAW files F, H, Hf_pv and O.", "search": "The kicked atoms are given one common velocity, and the rest start still, at 0 K. Velocity Verlet moves them on VASP's forces, with no thermostat and a time step that keeps each move under about 0.1 Å. As bonds stretch, the electrons are solved again from spin-polarised starts, and a lower state is taken. A trial near the threshold then goes back to about where that state became the lower. The energy that it still gains is added to the outward motion of the kicked atoms and their ligands. A trial ends once the leading atom has turned back, or has come clear, with whatever it carries, by 2.5 Å more than the covalent radii's sum and at least 4 Å, or by 0.8 Å less once it's over the whole slab and pulled by under 0.2 eV/Å. One that does neither in 1.6 ps or 700 steps, or that nears the slab's next image, counts as not leaving. One that is clear counts as leaving if it has energy to spare. That is its kinetic energy along the normal, less the binding that remains and the numerical drift of the total energy, of which a hot molecule, or one with atoms that weren't kicked, is charged only its rise's share. The binding comes from the slab and the fragment calculated apart, each neutral and as it stands. Kicks are tried until one that takes it off and one that doesn't lie within 6%. That assumes that a stronger kick never does less, which can fail where the atom runs into others or can take them with it. Where that seemed likely, a weaker kick was tried too.", "limits": "This is one site and one direction, and counts only the first flight. What leaves is taken to be neutral, and the electrons stay in their lowest state that was found. Their total spin is free to change, which a real flight may be too quick for, and would then cost more. There are no vibrations, which would spread the threshold, and no spin–orbit coupling, which would lower it for a heavy open-shell atom. It isn't the ion energy at which sputtering begins, since an ion passes on only part of its energy, and that has to be turned outwards.", "check_against_measurements": "Three thresholds in r²SCAN were checked against electron-beam damage. A threshold's largest part is the energy to free an atom, which was checked by 24 elements' cohesive energies, without zero-point or spin–orbit terms. In r²SCAN those are a mean of 0.36 eV (6%) off, and the differences between elements 0.51 eV (25%), of which 94% have the right sign. The three thresholds meet the marks that were set beforehand, and those differences miss theirs, of 20%. Neither check has a surface of this sort, so it's unchecked.", "slab": "Hf₃₆FH₁₃O₇₈, over 131 Å². The slab was cut from the bulk crystal, with 3 trilayers, of which the lowest is held. Water was split on it, at places that were sought with the learned potential PET-MAD and ranked in r²SCAN+rVV10. Its back has the same ending, which is held too. Of the surface before its modification: A terminal OH can lean over to bridge two Hf at almost no change of energy, so an adsorbate can move it. On the like face of ZrO₂ every OH is bridging. The modified layer is the lowest, in r²SCAN+rVV10 in our DFT code, of those that learned potentials proposed after 4,479 trial structures. A plasma leaves a layer that is less ordered, and often thicker. Its lattice is r²SCAN+rVV10's, from our DFT code. Its free atoms were relaxed in r²SCAN in VASP, to a largest force of 0.02 eV/Å.", "threshold_in_r²SCAN": {"eV": 15.3, "between_eV": [14.93, 15.54], "found": "where the spare energy vanishes, by interpolation", "the_Hf_leaves_just_above_it_as": "HfFO(OH)"}, "the_kicked_atoms": {"about": "In r²SCAN, before the kick. Bonds are judged by distance, up to 1.25 times the covalent radii's sum, but none is counted between a compound's cations, and only one for an H on a non-metal. Bader's charges scatter by about 0.1 e between like atoms.", "kicked_mass_Da": 197.5, "depth_of_the_Hf_under_the_highest_atom_Å": 2.03, "bonds_to_the_rest_Å": {"Hf–O": [2.13, 2.14, 2.17, 2.17, 2.22, 2.24]}, "bonds_within_the_group_Å": {"Hf–F": [1.95]}, "in_the_way": "Going straight, a kicked Hf would pass 2.12 Å from H 122. They're 2.74 Å apart at rest, and their covalent radii sum to 2.06. That atom is carried off too.", "Bader_charges_e": {"the_kicked_Hf": 2.69, "the_whole_group": 1.96, "mean_of_the_atoms_that_hold_it": {"O": -1.31}}, "the_slab's_gap_on_these_k_points_eV": 4.88}, "frozen_removal_energy": {"about": "The energy to take the kicked atoms far away with every atom frozen, theirs and the slab's, as single points on the r²SCAN structure. The slab and the free atoms are each neutral, and each the lowest that a few starting spins led to. The other methods start from r²SCAN's electronic states, and only rVV10 has long-range dispersion. Nothing relaxes, so it's more than a desorption energy.", "eV": {"r²SCAN": 20.99, "r²SCAN+rVV10": 21.37, "PBEsol": 20.5, "RPBE": 18.33, "HSE06": 21.2}, "the_methods": "agree that it costs energy", "spread_eV": 3.04, "spread_%_of_r²SCAN's": 14.5, "moments_in_r²SCAN_μB": {"free HfF": 1, "the slab that is left": 3.0}}, "trials_in_r²SCAN": [{"kick_eV": 13.24, "outcome": "the Hf turned back", "after_fs": 316, "steps_calculated": 211, "highest_rise_of_the_group's_centre_Å": 3.34, "drift_of_the_total_energy_%_of_the_kick": 4.4}, {"kick_eV": 14.34, "outcome": "the Hf turned back", "after_fs": 545, "steps_calculated": 364, "highest_rise_of_the_group's_centre_Å": 4.14, "drift_of_the_total_energy_%_of_the_kick": 7.7}, {"kick_eV": 14.93, "outcome": "HfFO(OH) comes clear, but would fall back", "after_fs": 391, "steps_calculated": 261, "highest_rise_of_the_group's_centre_Å": 4.7, "binding_that_remains_eV": 0.25, "spare_eV": -0.2, "drift_of_the_total_energy_%_of_the_kick": 5.4}, {"kick_eV": 15.54, "outcome": "HfFO(OH) leaves", "after_fs": 333, "steps_calculated": 222, "highest_rise_of_the_group's_centre_Å": 4.9, "binding_that_remains_eV": 0.26, "spare_eV": 0.16, "drift_of_the_total_energy_%_of_the_kick": 4.6}, {"kick_eV": 18.25, "outcome": "HfFO(OH) leaves", "after_fs": 257, "steps_calculated": 172, "highest_rise_of_the_group's_centre_Å": 5.35, "binding_that_remains_eV": 0.16, "spare_eV": 1.83, "drift_of_the_total_energy_%_of_the_kick": 3.7}, {"kick_eV": 22.61, "outcome": "HfFO(OH) leaves", "after_fs": 197, "steps_calculated": 153, "highest_rise_of_the_group's_centre_Å": 5.32, "kinetic_energy_along_the_normal_eV": 4.73, "binding_that_remains_eV": 0.18, "spare_eV": 4.21, "drift_of_the_total_energy_%_of_the_kick": 3.9}, {"kick_eV": 25.16, "outcome": "HfFO(OH) leaves", "after_fs": 187, "steps_calculated": 162, "highest_rise_of_the_group's_centre_Å": 5.43, "kinetic_energy_along_the_normal_eV": 5.61, "binding_that_remains_eV": 0.22, "spare_eV": 5.04, "drift_of_the_total_energy_%_of_the_kick": 3.8}, {"kick_eV": 26.54, "outcome": "HfFO(OH) leaves", "after_fs": 214, "steps_calculated": 231, "highest_rise_of_the_group's_centre_Å": 6.11, "kinetic_energy_along_the_normal_eV": 4.8, "binding_that_remains_eV": 0.1, "spare_eV": 4.42, "drift_of_the_total_energy_%_of_the_kick": 3.5}, {"kick_eV": 28.0, "outcome": "HfF(OH)₂ leaves", "after_fs": 185, "steps_calculated": 135, "highest_rise_of_the_group's_centre_Å": 5.56, "kinetic_energy_along_the_normal_eV": 5.27, "binding_that_remains_eV": 0.76, "spare_eV": 4.21, "drift_of_the_total_energy_%_of_the_kick": 2.3}, {"kick_eV": 29.69, "outcome": "HfFO(OH)₂ leaves", "after_fs": 215, "steps_calculated": 179, "highest_rise_of_the_group's_centre_Å": 6.21, "kinetic_energy_along_the_normal_eV": 4.77, "binding_that_remains_eV": 0.88, "spare_eV": 3.62, "drift_of_the_total_energy_%_of_the_kick": 2.4}], "the_slowest_flight_that_left": {"about": "In r²SCAN, after the kick of 15.54 eV. The rise, the kinetic energy and the pull are along the normal, for the centre of mass of the kicked atoms with any ligands that hung on them, less any that have broken away. Their moment is that within the PAW spheres, which hold only part of it.", "columns": ["fs", "rise_Å", "kinetic_energy_eV", "the_cell's_potential_energy_eV", "pull_back_eV_per_Å", "moment_μB"], "rows": [[13.3, 0.51, 13.97, 1.4, 5.19, 0.0], [28.3, 1.03, 10.97, 3.46, 5.87, 0.0], [44.8, 1.53, 8.02, 5.55, 5.97, 0.0], [64.3, 2.02, 5.1, 7.6, 5.33, 0.0], [88.3, 2.5, 3.31, 9.65, 4.86, 0.0], [122.8, 3.0, 1.68, 10.94, 0.19, 0.0], [166.3, 3.52, 1.26, 11.2, 0.63, 0.0], [214.3, 4.01, 0.86, 11.95, 1.63, 0.0], [274.3, 4.5, 0.57, 12.08, 0.4, 0.0]], "hardest_pull_eV_per_Å": 6.12, "at_a_rise_of_Å": 1.77, "as_HfFO(OH)_comes_clear": {"angle_from_the_normal_deg": 35, "kinetic_energy_of_its_sideways_motion_eV": 0.28, "kinetic_energy_of_its_rotation_and_vibration_eV": 0.52, "kinetic_energy_of_the_slab_eV": 2.95, "largest_move_of_an_atom_of_the_slab_Å": 2.04}}, "tests_of_the_method": {"The frozen removal energy in r²SCAN on a shifted 2×2 mesh": {"eV": 21.0, "difference_eV": 0.01, "difference_%": 0.1}, "The frozen removal energy in r²SCAN with harder or semicore PAW files at 600 eV": {"eV": 20.86, "difference_eV": -0.14, "difference_%": -0.7}}, "structure": {"about": "In Å, with atoms counted from 0.", "cell": [[11.87, 0.0, 0.0], [-4.945, 11.033, 0.0], [0.0, 0.0, 25.3]], "symbols": ["H", "H", "H", "O", "O", "O", "H", "H", "H", "O", "O", "O", "O", "O", "O", "O", "O", "O", "Hf", "Hf", "Hf", "O", "O", "O", "Hf", "Hf", "Hf", "Hf", "Hf", "Hf", "O", "O", "O", "Hf", "Hf", "Hf", "O", "O", "O", "O", "O", "O", "O", "O", "O", "O", "O", "O", "O", "O", "O", "O", "O", "O", "Hf", "Hf", "Hf", "Hf", "Hf", "Hf", "O", "O", "O", "Hf", "Hf", "Hf", "O", "O", "O", "Hf", "Hf", "Hf", "O", "O", "O", "O", "O", "O", "O", "O", "O", "O", "O", "O", "O", "O", "O", "O", "O", "O", "Hf", "Hf", "Hf", "O", "O", "O", "Hf", "Hf", "Hf", "Hf", "Hf", "Hf", "O", "O", "O", "Hf", "Hf", "Hf", "O", "O", "O", "O", "O", "O", "O", "O", "O", "H", "O", "O", "O", "H", "H", "H", "F", "H", "H", "H"], "positions": [[0.148, 4.439, 2.0], [6.411, 8.122, 2.001], [5.751, 0.775, 2.004], [0.933, 4.409, 2.553], [7.196, 8.091, 2.554], [6.536, 0.742, 2.556], [1.708, 5.995, 2.787], [-3.897, 9.674, 2.787], [7.313, 2.317, 2.789], [2.221, 6.74, 3.193], [-3.384, 10.418, 3.194], [7.827, 3.063, 3.194], [-0.62, 7.793, 3.717], [10.59, 0.437, 3.717], [4.985, 4.115, 3.717], [4.84, 7.878, 3.891], [4.18, 0.523, 3.891], [-1.425, 4.201, 3.891], [9.5, 2.307, 4.263], [-1.71, 9.662, 4.263], [3.895, 5.984, 4.263], [2.403, 9.348, 4.307], [8.008, 5.67, 4.308], [1.743, 1.992, 4.309], [-1.849, 6.241, 4.467], [4.416, 9.918, 4.467], [3.756, 2.563, 4.468], [0.655, 3.841, 4.484], [6.92, 7.519, 4.484], [6.26, 0.164, 4.485], [-2.957, 8.05, 4.527], [8.253, 0.694, 4.528], [2.648, 4.372, 4.528], [1.168, 7.764, 4.787], [0.508, 0.409, 4.787], [6.774, 4.087, 4.787], [0.213, 5.793, 5.187], [6.478, 9.47, 5.187], [5.817, 2.116, 5.188], [-0.556, 2.245, 5.378], [5.71, 5.923, 5.378], [0.104, 9.6, 5.378], [2.897, 6.879, 5.728], [-2.708, 10.556, 5.728], [8.502, 3.201, 5.728], [-1.894, 6.444, 6.434], [4.365, 10.142, 6.422], [3.709, 2.767, 6.431], [6.608, 0.157, 6.786], [7.276, 7.495, 6.784], [1.015, 3.843, 6.818], [0.865, 7.645, 6.936], [6.467, 3.982, 6.935], [0.201, 0.31, 6.943], [-0.125, 5.653, 7.283], [5.486, 1.982, 7.309], [6.156, 9.341, 7.28], [5.989, 5.953, 7.54], [-0.269, 2.298, 7.608], [0.385, 9.638, 7.531], [4.223, 0.401, 7.597], [4.882, 7.767, 7.544], [-1.384, 4.093, 7.592], [-2.703, 10.84, 7.745], [2.929, 7.198, 7.716], [8.525, 3.499, 7.756], [9.634, 1.691, 7.717], [-1.582, 9.023, 7.676], [4.007, 5.358, 7.694], [-2.851, 7.477, 7.975], [8.361, 0.124, 7.966], [2.795, 3.749, 7.992], [8.024, 5.476, 8.343], [2.421, 9.16, 8.307], [1.777, 1.782, 8.339], [1.63, 5.635, 8.542], [7.248, 1.963, 8.487], [-3.985, 9.305, 8.47], [-1.039, 6.635, 8.87], [5.178, 10.323, 8.825], [4.529, 2.939, 8.865], [5.951, 6.254, 9.562], [0.379, 9.892, 9.561], [-0.232, 2.616, 9.629], [-2.416, 10.838, 9.894], [8.838, 3.554, 9.959], [3.221, 7.253, 9.842], [-3.183, 7.38, 10.039], [3.031, 11.004, 10.051], [2.452, 3.661, 10.097], [2.142, 9.064, 10.46], [7.728, 5.378, 10.465], [1.449, 1.652, 10.478], [0.088, 5.123, 11.079], [6.249, 8.728, 10.768], [5.608, 1.395, 10.814], [-3.636, 9.264, 10.811], [7.615, 1.962, 10.735], [1.984, 5.647, 10.587], [-1.098, 6.927, 10.821], [5.141, 10.562, 10.779], [4.473, 3.178, 10.911], [0.948, 7.465, 10.967], [6.475, 3.815, 10.779], [0.236, 0.057, 10.964], [-1.293, 3.513, 11.259], [-0.614, 10.824, 11.01], [4.979, 7.165, 11.029], [-1.538, 8.925, 11.418], [3.843, 5.353, 11.489], [9.634, 1.479, 11.254], [-2.352, 5.449, 11.475], [3.902, 9.021, 11.55], [3.238, 1.583, 11.527], [6.625, 6.348, 12.09], [1.073, 10.051, 12.08], [0.505, 2.61, 12.071], [7.146, 7.08, 12.519], [7.974, 8.664, 12.731], [7.344, 1.878, 12.768], [5.14, 3.211, 13.056], [-3.112, 8.614, 13.289], [0.453, 2.303, 12.982], [1.575, 10.72, 12.576], [-1.825, 3.362, 13.129], [6.022, 2.691, 13.089], [8.143, 2.061, 13.287], [5.361, 4.128, 13.282]], "held_atoms": [0, 1, 2, 3, 4, 5, 6, 7, 8, 9, 10, 11, 12, 13, 14, 15, 16, 17, 18, 19, 20, 21, 22, 23, 24, 25, 26, 27, 28, 29, 30, 31, 32, 33, 34, 35, 36, 37, 38, 39, 40, 41, 42, 43, 44], "kicked_atoms": [105, 124], "direction_of_the_kick": [0, 0, 1], "moves_of_over_0.2_Å_by_the_end_of_the_trial_at_15.54_eV": {"O 80": [-0.01, -0.16, 0.13], "O 82": [0.15, 0.19, 0.13], "O 83": [-0.05, -0.45, -0.08], "O 85": [-0.24, -0.03, -0.03], "O 89": [-0.2, -0.06, -0.02], "O 93": [0.1, 0.23, 0.27], "O 95": [-0.03, 0.02, 0.39], "Hf 96": [0.01, -0.08, 0.19], "O 102": [-0.08, 0.13, -0.4], "O 103": [-0.06, -0.07, 0.43], "O 104": [-0.1, -0.04, 0.21], "Hf 105": [-0.42, 0.87, 4.98], "Hf 107": [-0.1, -0.16, 0.11], "O 110": [-0.99, 2.05, 4.76], "O 111": [-0.23, 0.33, 0.25], "O 114": [-0.08, -0.17, 0.16], "O 115": [-0.04, -0.21, 0.11], "O 116": [-0.87, 0.49, 4.54], "H 117": [-0.11, -0.2, 0.21], "O 118": [-0.04, 0.07, 0.23], "O 119": [1.35, -0.67, -0.58], "O 120": [-0.89, 0.44, 0.32], "H 121": [-0.08, -0.36, 0.06], "H 122": [-1.04, -0.14, 3.56], "H 123": [-0.17, -0.47, 0.41], "F 124": [-0.05, 2.65, 4.15], "H 125": [-1.13, 1.69, 0.17], "H 126": [1.15, -0.29, -0.59], "H 127": [-0.7, -1.14, 0.66]}}, "run_times": ["r²SCAN relaxation in VASP (128 atoms): 785 s on 32 vCPUs (AMD EPYC).", "single point in VASP (r²SCAN), 14 runs (121 to 128 atoms): 105 to 2,381 s each on 32 vCPUs (AMD EPYC, Intel Xeon).", "single points of a free atom or molecule in VASP, in several spin states (r²SCAN), 10 runs (2 to 7 atoms): 120 to 321 s each on 16 vCPUs (AMD EPYC).", "a leg of a r²SCAN trajectory in VASP, 38 runs (128 atoms): 488 to 5,482 s each on 32 vCPUs (AMD EPYC, Intel Xeon).", "single points in VASP (r²SCAN, r²SCAN+rVV10, PBEsol, RPBE), 2 runs (126 to 128 atoms): 214 to 1,145 s each on 32 vCPUs (AMD EPYC, Intel Xeon).", "single points of a free atom or molecule in VASP, in several spin states (r²SCAN, r²SCAN+rVV10, PBEsol, RPBE) (2 atoms): 240 s on 16 vCPUs (AMD EPYC).", "r²SCAN single point in VASP, with Bader's charges by critic2 (128 atoms): 280 s on 32 vCPUs (Intel Xeon).", "single points in VASP (r²SCAN, HSE06), 2 runs (126 to 128 atoms): 1,108 to 4,199 s each on 32 vCPUs (AMD EPYC, Intel Xeon).", "single points of a free atom or molecule in VASP, in several spin states (r²SCAN, HSE06) (2 atoms): 197 s on 16 vCPUs (AMD EPYC)."]}